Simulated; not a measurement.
{"formula": "Rb4LaNp3S8", "space_group": "R-3m", "property": "relaxed structure and formation energy", "method": {"name": "r²SCAN+rVV10", "program": "dft", "known_error": "On compounds of Pa to Cm in our tests, with or without rVV10, it missed over 50 measured formation enthalpies by 0.07 to 0.08 eV per atom and 147 volumes by 2.2% on average."}, "notes": ["A learned potential took the relaxation's first steps, and DFT finished it. No distortion of lower symmetry was looked for, except any that an order of spins or orbitals brings, so the crystal may be unstable against one.", "The values with spin–orbit coupling rest on a further run, with no atom moved and the spins started along c. All the others leave it out. With Pa to Cm we haven't tested the coupling's effect on the formation energy against measurement, and it can differ much between functionals and between programs.", "The hull is built from a list of measured and predicted phases of these elements, in the same method. Most of those were relaxed by a learned potential and then loosely by DFT, which in a few left the potential's cell as it was.", "In our tests the cohesive energies of Th to Cm missed by up to 1 eV per atom.", "A label such as Rb1 counts that element's sites, in the structure's order.", "The formation energy is relative to bcc Rb, double hcp La, α-Np and orthorhombic S₈.", "Our list of phases has no other structure of this formula, so none was compared.", "A partly filled 5f shell has several states in r²SCAN, and a calculation can end in one that is up to 0.1 eV per atom above the lowest, with another gap and another ranking of the magnetic orders.", "The moments on neptunium are the spins alone, without the orbital moment, which opposes the spin and is usually as large or larger. The real moments on neptunium, and their order, may be quite different, or they may vanish.", "Neptunium has no stable isotope, so this crystal is radioactive.", "Its two gaps alone don't show whether spin–orbit coupling has inverted the bands.", "With spin–orbit coupling a gap in r²SCAN+rVV10 is usually too narrow, unless the bands are inverted, so it needn't be nearer the real one than the gap without.", "r²SCAN+rVV10 can choose the wrong magnetic order, or give one to a crystal that really has none."], "caution": "Some of these results are doubtful; see the notes after them.", "values": {"formation_energy_eV_per_atom": -1.992, "energy_above_hull_meV_per_atom": 0, "cohesive_energy_eV_per_atom": 4.92, "band_gap_eV": 0.66, "density_g_per_cm3": 5.17, "volume_Å3_per_atom": 29.06, "magnetic_order": "ferromagnetic", "kind_of_order_is_decided_in_this_method": false, "net_moment_μB_per_formula_unit": 12.0, "formation_energy_with_spin_orbit_eV_per_atom": -1.955, "band_gap_with_spin_orbit_eV": 0.42, "dimensions_of_bonding": 3, "is_polar": false, "nearest_neighbours_Å": {"Np–S": 2.84, "La–S": 2.89, "Rb–S": 3.31}, "neighbours": {"Rb1": "6 S at 3.31 Å [RbS₆ octahedron, angles 77 to 103°]", "Rb2": "6 S at 3.35 Å [RbS₆ octahedron, angles 78 to 102°]", "La": "6 S at 2.89 Å [LaS₆ octahedron, angles 85 to 95°]", "Np": "6 S at 2.84 Å [NpS₆ octahedron, angles 85 to 95°]", "S1": "3 Np at 2.84 Å and 3 Rb at 3.35 Å", "S2": "2 Np at 2.84 Å, 1 La at 2.89 Å and 3 Rb (1 at 3.31 and 2 at 3.35 Å)"}, "lowest_mixture_of_other_formulas": [{"formula": "RbNpS2", "space_group": "R-3m", "share_of_atoms": 0.75, "formation_energy_eV_per_atom": -1.922, "structure_is_from": "Alexandria"}, {"formula": "RbLaS2", "space_group": "R-3m", "share_of_atoms": 0.25, "formation_energy_eV_per_atom": -2.191, "structure_is_from": "the Materials Project"}], "energy_above_that_mixture_meV_per_atom": -3}, "structure": {"cell": {"a": 8.409, "c": 22.784}, "sites": [["Rb", "3a", 0, 0, 0], ["Rb", "9e", 0.5, 0, 0], ["La", "3b", 0, 0, 0.5], ["Np", "9d", 0.5, 0, 0.5], ["S", "6c", 0, 0, 0.2317], ["S", "18h", 0.1639, 0.8361, 0.1005]], "relaxed_in": "r²SCAN+rVV10", "before_relaxation": {"source": "a calculated one from the Alexandria database", "space_group": "R-3m", "cell": {"a": 8.362, "c": 23.028}, "sites": [["Rb", "3a", 0, 0, 0], ["Rb", "9e", 0.5, 0, 0], ["La", "3b", 0, 0, 0.5], ["Np", "9d", 0.5, 0, 0.5], ["S", "6c", 0, 0, 0.2289], ["S", "18h", 0.1619, 0.8381, 0.102]]}}, "notes_on_the_results": {"notes": ["Through its 6 S, La shares edges with 6 Np. Through its 6 S, Np shares edges with 2 La and 4 Np. That count leaves out Rb.", "The magnetic order is undecided, since the lowest states are too close to rank with confidence.", "The gap depends on the order: in r²SCAN+rVV10 and on the same k-points, another state, with opposed spins and no net moment, has a gap that is 0.14 eV wider.", "Whether the band gap is direct is left open, since the calculated cell is nearly 4 copies of a smaller one, whose bands it folds together. r²SCAN puts the filled 5f levels of neptunium too high and the empty ones too low, so the real gap may be much wider than r²SCAN's."]}, "run_times": {"relaxation_and_ground_state": ["The learned potential PET-OMat, first guess at the structure, which DFT may not use (16 atoms): 10 s on 4 vCPUs (Intel Xeon).", "r²SCAN+rVV10 single point (16 atoms, 25 k-points, spin-polarised): 2.8 min on 4 vCPUs (Intel Xeon).", "r²SCAN+rVV10 single point, 11 runs (spin-polarised): from 12 s (16 atoms, 50 k-points, light settings) to 29 min (64 atoms, 16 k-points, light settings) on 16 vCPUs, summing to 47 min.", "r²SCAN+rVV10 relaxation (16 atoms, 50 k-points, spin-polarised, 5 steps): 2.0 min on 16 vCPUs (AMD EPYC).", "r²SCAN+rVV10 single point with band energies, 3 runs (16 atoms, spin-polarised): from 54 s (98 k-points, bands at 3 k-points) to 2.0 min (98 k-points, bands at 50 k-points) on 16 vCPUs, summing to 4.4 min.", "r²SCAN+rVV10+SOC single point with band energies, 2 runs (16 atoms, 3×3×3 k-mesh): 7.7 min (with a search for the band edges over many further k-points) and 12 min (bands at 10 k-points) on 16 vCPUs.", "Together these used 20 vCPU-hours."]}}